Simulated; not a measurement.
{"formula": "BiNiB3O7", "space_group": "Aem2", "property": "phonon spectrum", "method": {"name": "harmonic phonons by finite displacements in r²SCAN+U", "program": "The DFT code for the forces and phonopy 4.13 for the interpolation, with our own scripts for the force constants and sums", "known_error": "In our tests of r²SCAN on magnetic insulators, mostly with a U, the highest optical frequency at Γ, without any longitudinal shift, was typically 1% from the measured one and at worst 35% (17 crystals), and the entropy, which lacks the spins' part, up to 22% too low (4)."}, "notes": ["The force constants are from frozen waves at 6 distinct wavevectors, on a superlattice that is at least 9 Å across.", "The LO–TO splitting is from Born charges and ε∞ found by perturbation theory with PBEsol+U, on the crystal as relaxed in PBEsol+U, with a U of 6.2 eV on Ni, so the longitudinal modes and the highest frequency are less sure than the rest.", "The optical frequencies at Γ are without the shift of the longitudinal modes.", "On a superlattice under 10 Å across the displacements may be off by 5% or more, since it has few of the long waves on which they rest.", "The sums over the modes are given whether or not the crystal survives to each temperature, and leave out anharmonicity, thermal expansion and the spins' part.", "An instability between the calculated wavevectors could be missed, as could a weak one to a uniform strain.", "The Debye temperature is that of a Debye spectrum with the same mean frequency, and can lie far from the usual one, which rests on the sound waves.", "The dispersion's lines are in the reciprocal axes of the conventional cell, and run from Γ up to the wave that doubles the primitive cell. A point with * is interpolated, which is least sure for the lowest branches, and can make a real mode imaginary. At ζ = 0 the longitudinal modes have their shift for that direction. On a superlattice under 10 Å across, a low mode with * can be off by half or more, as one was in our test of HfVGe.", "Wavevectors q are in the reciprocal axes of the conventional cell. After ≡ comes the shortest equivalent one.", "The vibrations are calculated without spin–orbit coupling, which can shift them with such heavy atoms.", "The remaining notes are on the crystal's structure and ground state.", "In our tests on oxides of divalent Mn or Ni, the gap in r²SCAN with a U was mostly too narrow, by up to 1.8 eV.", "With spin–orbit coupling a gap in r²SCAN+U is usually too narrow, so it needn't be nearer the real one than the gap without.", "r²SCAN+U can choose the wrong magnetic order, or give one to a crystal that really has none."], "caution": "The crystal's structure or ground state is in some doubt; see the notes after the results.", "values": {"has_imaginary_modes": false, "highest_frequency_cm-1": 1309, "optical_frequencies_at_gamma_cm-1": [76, 87, 99, 124, 124, 132, 184, 203, 219, 220, 239, 242, 282, 288, 300, 309, 317, 347, 348, 353, 366, 372, 382, 414, 419, 427, 437, 460, 485, 491, 524, 542, 550, 567, 570, 577, 608, 620, 623, 623, 649, 669, 715, 722, 729, 732, 776, 777, 785, 789, 794, 797, 797, 803, 812, 843, 907, 938, 946, 952, 983, 991, 1000, 1007, 1048, 1067, 1077, 1090, 1129], "highest_longitudinal_frequency_at_gamma_cm-1": 1295, "frequencies_at_zone_boundary_cm-1": {"q = (0, 0, 1) ≡ (0, 1, 0)": [60, 78, 81, 82, 96, 128, 135, 138, 184, 193, 201, 219, 242, 261, 270, 276, 282, 300, 307, 324, 341, 350, 358, 362, 375, 390, 406, 425, 454, 464, 481, 481, 484, 492, 499, 517, 530, 586, 603, 608, 623, 630, 641, 642, 646, 676, 694, 735, 749, 752, 773, 774, 789, 790, 797, 807, 866, 915, 918, 942, 947, 952, 955, 962, 968, 1010, 1037, 1050, 1059, 1086, 1104, 1105], "q = (1/2, 0, 0)": [64, 75, 81, 85, 89, 119, 155, 170, 175, 183, 203, 212, 222, 228, 241, 269, 270, 298, 310, 316, 320, 356, 361, 365, 371, 404, 406, 422, 423, 439, 463, 476, 484, 521, 536, 555, 565, 567, 586, 612, 614, 621, 628, 668, 672, 709, 710, 727, 730, 773, 774, 785, 790, 796, 799, 800, 804, 815, 837, 911, 937, 961, 961, 968, 971, 991, 994, 1019, 1082, 1120, 1123, 1309], "q = (0, 1/2, 1/2)": [72, 72, 75, 75, 103, 103, 154, 154, 175, 175, 183, 183, 246, 246, 276, 276, 301, 301, 321, 321, 339, 339, 362, 362, 375, 375, 414, 414, 444, 444, 486, 486, 500, 500, 508, 508, 572, 572, 599, 599, 612, 612, 644, 644, 695, 695, 710, 710, 769, 769, 777, 777, 784, 784, 802, 802, 852, 852, 915, 915, 935, 935, 988, 988, 1011, 1011, 1029, 1029, 1068, 1068, 1108, 1108], "q = (1/2, 1/2, 1/2)": [74, 74, 90, 90, 108, 108, 170, 170, 210, 210, 220, 220, 247, 247, 253, 253, 285, 285, 302, 302, 324, 324, 357, 357, 376, 376, 425, 425, 436, 436, 485, 485, 506, 506, 521, 521, 568, 568, 592, 592, 609, 609, 661, 661, 685, 685, 696, 696, 763, 763, 772, 772, 782, 782, 801, 801, 852, 852, 886, 886, 937, 937, 966, 966, 981, 981, 1004, 1004, 1098, 1098, 1207, 1207], "q = (1/2, 0, 1)": [74, 83, 85, 96, 99, 117, 158, 186, 202, 208, 233, 235, 238, 250, 252, 281, 288, 290, 311, 315, 322, 324, 344, 348, 354, 383, 422, 452, 456, 462, 465, 471, 486, 508, 527, 530, 534, 583, 593, 613, 617, 621, 641, 651, 653, 683, 692, 712, 721, 732, 769, 773, 775, 777, 798, 807, 876, 902, 909, 915, 947, 949, 953, 960, 960, 981, 990, 997, 1079, 1161, 1165, 1190]}, "dispersion_cm-1": {"(ζ, 0, 0)": {"ζ = 0": [0, 0, 0, 76, 87, 99, 124, 132, 142, 185, 203, 219, 221, 239, 242, 282, 288, 300, 309, 337, 348, 353, 363, 366, 382, 385, 414, 419, 427, 451, 460, 485, 491, 524, 542, 552, 567, 570, 577, 609, 620, 623, 623, 649, 669, 715, 722, 729, 732, 776, 777, 785, 789, 794, 797, 797, 803, 812, 843, 909, 938, 946, 952, 984, 991, 1000, 1007, 1048, 1067, 1077, 1090, 1295], "ζ = 1/4*": [55, 58, 71, 77, 98, 109, 139, 147, 168, 178, 191, 220, 222, 232, 240, 258, 289, 303, 309, 313, 345, 356, 359, 367, 376, 407, 410, 420, 428, 436, 462, 482, 483, 525, 544, 549, 564, 567, 582, 609, 616, 623, 626, 659, 670, 707, 723, 725, 731, 774, 776, 785, 789, 794, 798, 799, 804, 814, 840, 912, 934, 950, 958, 974, 984, 995, 1001, 1033, 1075, 1102, 1106, 1302], "ζ = 1/2": [64, 75, 81, 85, 89, 119, 155, 170, 175, 183, 203, 212, 222, 228, 241, 269, 270, 298, 310, 316, 320, 356, 361, 365, 371, 404, 406, 422, 423, 439, 463, 476, 484, 521, 536, 555, 565, 567, 586, 612, 614, 621, 628, 668, 672, 709, 710, 727, 730, 773, 774, 785, 790, 796, 799, 800, 804, 815, 837, 911, 937, 961, 961, 968, 971, 991, 994, 1019, 1082, 1120, 1123, 1309]}, "(0, ζ, 0)": {"ζ = 0": [0, 0, 0, 76, 87, 99, 124, 132, 169, 184, 203, 220, 221, 241, 242, 287, 288, 300, 312, 317, 347, 348, 353, 367, 372, 382, 414, 422, 427, 437, 460, 485, 491, 526, 542, 550, 567, 570, 577, 608, 620, 623, 632, 649, 672, 722, 729, 732, 736, 777, 782, 785, 794, 794, 797, 797, 803, 843, 907, 928, 938, 946, 952, 983, 991, 1007, 1036, 1048, 1071, 1077, 1090, 1129], "ζ = 1/2*": [53, 55, 70, 82, 87, 115, 131, 133, 189, 196, 201, 204, 234, 241, 253, 282, 292, 305, 307, 319, 334, 346, 350, 358, 372, 397, 399, 428, 441, 470, 476, 482, 498, 504, 525, 526, 541, 560, 587, 606, 622, 627, 639, 658, 680, 686, 711, 740, 742, 757, 769, 775, 780, 794, 795, 802, 856, 878, 915, 937, 942, 943, 956, 966, 988, 1007, 1042, 1049, 1065, 1073, 1099, 1120], "ζ = 1": [60, 78, 81, 82, 96, 128, 135, 138, 184, 193, 201, 219, 242, 261, 270, 276, 282, 300, 307, 324, 341, 350, 358, 362, 375, 390, 406, 425, 454, 464, 481, 481, 484, 492, 499, 517, 530, 586, 603, 608, 623, 630, 641, 642, 646, 676, 694, 735, 749, 752, 773, 774, 789, 790, 797, 807, 866, 915, 918, 942, 947, 952, 955, 962, 968, 1010, 1037, 1050, 1059, 1086, 1104, 1105]}, "(0, 0, ζ)": {"ζ = 0": [0, 0, 0, 76, 87, 99, 124, 124, 148, 184, 203, 219, 239, 241, 254, 282, 294, 300, 309, 317, 347, 349, 353, 366, 372, 382, 414, 419, 427, 437, 460, 485, 491, 524, 545, 550, 570, 570, 577, 608, 620, 623, 630, 650, 669, 715, 722, 729, 732, 776, 785, 789, 794, 797, 797, 803, 812, 842, 907, 916, 938, 946, 975, 983, 991, 1000, 1016, 1048, 1067, 1077, 1093, 1129], "ζ = 1/2*": [56, 63, 83, 92, 92, 107, 143, 156, 170, 179, 180, 202, 245, 257, 271, 284, 287, 294, 314, 328, 332, 354, 364, 364, 368, 389, 396, 406, 449, 455, 471, 476, 491, 502, 523, 524, 568, 578, 595, 603, 609, 627, 644, 650, 650, 689, 707, 739, 752, 774, 776, 784, 787, 798, 804, 806, 834, 858, 909, 923, 929, 939, 976, 992, 1000, 1020, 1023, 1035, 1063, 1085, 1090, 1116], "ζ = 1": [60, 78, 81, 82, 96, 128, 135, 138, 184, 193, 201, 219, 242, 261, 270, 276, 282, 300, 307, 324, 341, 350, 358, 362, 375, 390, 406, 425, 454, 464, 481, 481, 484, 492, 499, 517, 530, 586, 603, 608, 623, 630, 641, 642, 646, 676, 694, 735, 749, 752, 773, 774, 789, 790, 797, 807, 866, 915, 918, 942, 947, 952, 955, 962, 968, 1010, 1037, 1050, 1059, 1086, 1104, 1105]}}, "density_of_states": {"bin_width_cm-1": 100, "percent_of_modes": [6, 8, 11, 11, 10, 8, 10, 12, 5, 10, 5, 3, 1, 0]}, "mean_frequency_cm-1": 562, "mean_frequency_by_element_cm-1": {"Bi": 103, "Ni": 246, "B": 820, "O": 562}, "debye_temperature_of_the_mean_frequency_K": 1077, "widest_gap_cm-1": 9, "branch_groups": [{"branches": 68, "range_cm-1": [0, 1050], "kinetic_energy_percent": {"O": 60, "B": 22}}, {"branches": 4, "range_cm-1": [1059, 1309], "kinetic_energy_percent": {"B": 71, "O": 29}}], "zero_point_energy_meV_per_atom": 104.4, "vibrational_free_energy_meV_per_atom": {"50 K": 104, "100 K": 103, "200 K": 98, "298 K": 88, "600 K": 28, "1000 K": -101}, "vibrational_entropy_J_per_K_mol_atoms": {"50 K": 0.8, "100 K": 2.8, "200 K": 7.6, "298 K": 12.5, "600 K": 25.0, "1000 K": 36.4}, "isochoric_heat_capacity_J_per_K_mol_atoms": {"50 K": 1.7, "100 K": 4.5, "200 K": 10.0, "298 K": 14.4, "600 K": 20.9, "1000 K": 23.3}, "isochoric_specific_heat_at_298_K_J_per_g_K": 0.419, "mean_on_site_force_constant_N_per_m": {"Bi": 199, "Ni": 249, "B": 470, "O": 352}, "rms_displacement_along_one_axis_at_298_K_Å": {"Bi": 0.07, "Ni": 0.06, "B": 0.061, "O": 0.065}, "rms_displacement_along_one_axis_at_0_K_Å": {"Bi": 0.03, "Ni": 0.037, "B": 0.049, "O": 0.049}, "rms_displacement_by_axis_at_298_K_Å": {"Bi": {"a": 0.067, "b": 0.078, "c": 0.064}, "Ni": {"a": 0.055, "b": 0.056, "c": 0.068}, "B": {"a": 0.06, "b": 0.06, "c": 0.062}, "O": {"a": 0.062, "b": 0.063, "c": 0.07}}}, "structure": {"cell": {"a": 4.601, "b": 11.88, "c": 8.082}, "sites": [["Bi", "4c", 0.0448, 0.25, 0], ["Ni", "4a", 0, 0, 0.2003], ["B", "4b", 0.5, 0, 0.4455], ["B", "8d", 0.451, 0.1339, 0.6937], ["O", "4c", 0.3201, 0.25, 0.6858], ["O", "8d", 0.2417, 0.1389, 0.1899], ["O", "8d", 0.3114, 0.0729, 0.5497], ["O", "8d", 0.3224, 0.0767, 0.8427]], "relaxed_in": "r²SCAN+U (U = 2.4 eV on Ni)", "starting_structure": "a guess, made by putting other elements into another crystal's structure, and relaxing or resizing it with learned potentials"}, "ground_state": {"method": "r²SCAN+U", "program": "dft", "energy_above_hull_meV_per_atom": 0, "magnetic_order": "antiferromagnetic"}, "notes_on_the_results": {"notes": ["The zone's boundary is listed only where a wave doubles the cell. The softest mode there has 89% of its kinetic energy on Bi, and moves the atoms mostly along b. Bi moves furthest.", "The forces are those of its calculated antiferromagnetic order at 0 K.", "The remaining notes are on the crystal's structure and ground state.", "The ground state's band edges weren't searched for again with spin–orbit coupling, so its gap with that may be too wide."]}, "run_times": {"this_property": ["r²SCAN+U single point, 172 runs (spin-polarised): from 20 s (48 atoms, 48 k-points) to 3.0 min (96 atoms, 24 k-points) on 16 vCPUs, summing to 3.6 h.", "PBEsol+U single point (48 atoms, 3×3×3 k-mesh, spin-polarised): 33 s on 4 vCPUs (AMD EPYC).", "PBEsol+U single point (48 atoms, 96 k-points, spin-polarised): 42 s on 16 vCPUs (AMD EPYC).", "PBEsol+U relaxation (48 atoms, 3×3×3 k-mesh, spin-polarised, 6 steps): 23 s on 16 vCPUs (AMD EPYC).", "PBEsol+U single point with band energies, 3 runs (48 atoms, 96 k-points, spin-polarised): from 53 s (bands at 26 k-points) to 82 s (bands at 56 k-points) on 16 vCPUs (AMD EPYC), summing to 3.2 min.", "PBEsol+U DFPT permittivity and Born charges with their ground state (48 atoms, 45 k-points, further k-points of its own for the field's response, spin-polarised): 2.6 min on 16 vCPUs (AMD EPYC).", "phonopy, phonon spectrum and thermal properties from given force constants (24 atoms): 11 s on 4 vCPUs (Intel Xeon).", "phonopy, phonon density of states from given force constants (24 atoms): 4 s on 4 vCPUs (Intel Xeon).", "phonopy, phonon dispersion from given force constants (24 atoms): 2 s on 4 vCPUs (Intel Xeon).", "Together these used 60 vCPU-hours."]}}